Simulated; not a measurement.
{"formula": "LiAl3", "space_group": "Pm-3m", "property": "the elastic constants, and the bulk, shear and Young's moduli", "method": {"name": "small strains, starting from the crystal as relaxed in r²SCAN+D4", "program": "our DFT code", "run_in": "r²SCAN+D4", "as_run": ["Our DFT code strained the relaxed crystal, in r²SCAN+D4."], "in_general": "The cell is strained slightly along each independent direction, its atoms are relaxed, and the elastic constants are read from the stresses, in the ground state's own method and magnetic order. The moduli are Hill's means for a dense polycrystal at 0 K. They say how a perfect crystal gives at first, and nothing of when it yields or breaks. Our DFT code, VASP or ABINIT gives the forces and stresses, and our own scripts fit the constants to them. Outside our DFT code they also relax the atoms, and they correct VASP's stress for its cutoff."}, "notes": ["Our DFT code strained the relaxed crystal, in r²SCAN+D4."], "values": {"bulk_modulus_in_GPa": 72, "shear_modulus_in_GPa": 52, "Young's_modulus_in_GPa": 125}, "structure": {"cell": {"a": 3.986}, "sites": [["Li", "1a", 0, 0, 0], ["Al", "3c", 0, 0.5, 0.5]], "relaxed_in": "r²SCAN+D4", "starting_structure": "a calculated one from the Materials Project"}, "notes_on_the_results": {"notes": ["Elastic constants in GPa (atoms relaxed under strains of about 2%): C₁₁ = 150, C₁₂ = 32.8, C₄₄ = 47.3.", "A polycrystal, by Hill's mean: bulk modulus 71.8 GPa, shear modulus 51.6 GPa, Young's modulus 125 GPa, Poisson's ratio 0.21.", "A scan of these strained cells with the program dftd4 found no sharp step in D4."]}, "run_times": {"this_calculation": ["Our DFT code, r²SCAN+D4 relaxation in a fixed cell for the elastic constants, 3 runs (4 atoms, 19×19×19 k-mesh, 1 step): 3 to 18 s each on 16 vCPUs, summing to 30 s.", "dftd4, D4 dispersion coefficients under strain (4 atoms): 1 s on 4 vCPUs (AMD EPYC).", "Together these used 8.1 vCPU-minutes."]}}